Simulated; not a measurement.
{"property": "binding energies and charge levels of a defect pair", "host": "4H-SiC", "formula": "SiC", "space_group": "P6_3mc", "defect": "P on a site of C next to a vacancy of Si", "symbol": "P_C–v_Si", "method": "The defects' values and the gaps are calculated by DFT, and not measured. The main ones are the hybrid HSE06's, with r²SCAN's beside them where those were obtained. The program is the DFT code (and for some runs version 0.2.0), a plane-wave PAW code, at 420 eV, with one mean-value k-point in each supercell. In every functional the cell is held at r²SCAN's lattice, and the host's sites and the distances between them are r²SCAN's. At each charge r²SCAN relaxed many starts in the small cell (sites, bonds made or broken, spins and random moves), and the best of those in the main cell. HSE06 then relaxed the best few at the charges that might be stable, with further starts where a carrier might settle on one atom. In the main cell the lowest states' energies add r²SCAN's change from that k-point to a 2×2×2 mesh. Charged cells have Kumagai and Oba's correction (Phys. Rev. B 89, 195205), by our own code, with the static permittivity. Band edges are the perfect crystal's in the same functional, a hybrid's from a coarse mesh plus r²SCAN's change to a fine one, and they aren't shifted to the measured gap. As a check of the size, r²SCAN's lowest structures were relaxed again in the large cell. There is no spin–orbit coupling, dispersion term or vibrational energy. Each run's spin is collinear and fixed. Open shells with no net spin were tried only on dangling bonds in a covalent crystal, or where some moments had turned over by themselves. Holes on separate anions were mostly tried only with parallel spins, so their net spin is undecided.", "known_error": "Against 60 measured levels of pairs, most of them in Si and none a deep one in an oxide, this method's HSE06 missed by 0.09 eV on average and by at most 0.42, so close levels or spins may be in the wrong order, and 14 of the 60 came out metastable or at or beyond a band's edge. Against 18 measured binding energies HSE06 missed by 0.21 eV on average and by at most 0.74, nearly always binding too strongly. Other functionals' values weren't checked against measurements. Levels in wide-gap oxides and nitrides are probably less sure, since they move with the share of exact exchange. The large cell moved about 95% of r²SCAN's levels and bindings by 0.09 eV or less, though it tends to move a layered host's further. Searching 61 defects again, with three times the random moves, found a lower state in HSE06 for 5 of them, by 0.2 to 0.5 eV, and at 7 of 183 stable charges.", "definitions": "The two parts are nearest neighbours of their kinds of site, and an interstitial lies beside its partner or on an atom beside it. A binding energy is the separate parts' energy less the pair's, so it's positive where they attract. At a fixed charge the parts share it in the cheapest way that their counted states allow, which may leave a hole (h⁺) or an electron (e⁻) to the crystal. At a given Fermi level each has its own stable charge, and electrons come and go at that level. A neutral defect is the lowest of its neutral state and its charged ones with their carriers given to the crystal, at the band's edge or self-trapped. Each charge has the lowest sites, shape and spin that were found for it, so a level may join states on unlike sites. Levels are thermodynamic. Stable charges, structures and unlabelled values are HSE06's. A level at or just beyond an edge is of a localised state, and may lie inside the real gap, above all where HSE06's is too narrow. Another functional's values are for the same charges, from its own valence band, and may lie outside its own gap. They're left out where no such state was obtained in it, or its lowest isn't counted. A state isn't counted if a carrier has over 30% of its weight spread on the far half of the atoms, so shallow, hydrogen-like levels are missing, and such a donor or acceptor shows as charged across the gap. Nor is one in which the host breaks down at an extreme charge, by joining its anions with more holes than the parts bring or by further atoms leaving their sites, though most that have a milder charge's shape do count, as do most pairs with v_O at +2. Such states weren't searched in full. A state's energy is its cell's less the perfect cell's, with its electrons exchanged at the valence band's top and no reservoir for its atoms. Its nearest atoms are in Å from its middle. An atom's moment is the spin in its share of the cell, which can be a neighbour's dangling bond's. A small v is a vacancy.", "notes_with_values_in_HSE06_unless_they_name_another_method": ["Some of these results are doubtful; see the notes after them."], "band_gap_eV": {"HSE06": 3.14, "r2SCAN": 2.6}, "binding_energies": {"at_fixed_charge": [{"reaction": "P_C(+1) + v_Si(-1) → P_C–v_Si(0)", "doubt": "Undecided, since in HSE06 it would move by +1.6 eV with the rearranged states that aren't counted.", "binding_eV": {"HSE06": 2.66, "r2SCAN": 2.58, "r2SCAN_in_the_large_cell": 2.55}}, {"reaction": "P_C(+1) + v_Si(-2) → P_C–v_Si(-1)", "binding_eV": {"HSE06": 3.5}}, {"reaction": "P_C(+1) + v_Si(-3) → P_C–v_Si(-2)", "binding_eV": {"HSE06": 3.6, "r2SCAN": 3.53, "r2SCAN_in_the_large_cell": 3.49}}, {"reaction": "P_C(+1) + v_Si(-4) → P_C–v_Si(-3)", "binding_eV": {"HSE06": 3.94, "r2SCAN": 3.86, "r2SCAN_in_the_large_cell": 3.81}}], "by_fermi_level_in_HSE06": [{"fermi_level": "the valence band's top", "reaction": "P_C(+1) + v_Si(0) + e⁻ → P_C–v_Si(0)", "doubt": "Undecided, since in HSE06 it would move by +2.9 eV with the rearranged states that aren't counted.", "binding_eV": {"HSE06": 1.36}}, {"fermi_level": "mid-gap", "reaction": "P_C(+1) + v_Si(-1) → P_C–v_Si(0)", "doubt": "Undecided, since in HSE06 it would move by +2.1 eV with the rearranged states that aren't counted.", "binding_eV": {"HSE06": 2.66}}, {"fermi_level": "the conduction band's bottom", "reaction": "P_C(+1) + v_Si(-4) → P_C–v_Si(-3)", "binding_eV": {"HSE06": 3.94}}], "between_neutral_defects_in_HSE06": {"doubt": "Undecided, since in HSE06 it would move by +1.6 eV with the rearranged states that aren't counted.", "binding_eV": {"HSE06": 4.5}, "with_their_carriers_in_the_crystal": ["P_C(+1)"]}}, "stable_charges_in_HSE06": [0, -1, -2, -3], "charge_transition_levels": [{"transition": "(0/-1)", "above_valence_band_eV": {"HSE06": 1.58}, "below_conduction_band_in_HSE06_eV": 1.56}, {"transition": "(-1/-2)", "above_valence_band_eV": {"HSE06": 2.59}, "below_conduction_band_in_HSE06_eV": 0.55}, {"transition": "(-2/-3)", "above_valence_band_eV": {"HSE06": 2.77, "r2SCAN": 2.45, "r2SCAN_in_the_large_cell": 2.41}, "below_conduction_band_in_HSE06_eV": 0.37}], "parts_alone": {"P_C": {"stable_charges_in_HSE06": [1], "charge_transition_levels": []}, "v_Si": {"stable_charges_in_HSE06": [0, -1, -2, -3, -4], "charge_transition_levels": [{"transition": "(0/-1)", "above_valence_band_eV": {"HSE06": 1.3, "r2SCAN": 0.9, "r2SCAN_in_the_large_cell": 0.9}, "below_conduction_band_in_HSE06_eV": 1.84}, {"transition": "(-1/-2)", "above_valence_band_eV": {"HSE06": 2.42, "r2SCAN": 2.03, "r2SCAN_in_the_large_cell": 2.03}, "below_conduction_band_in_HSE06_eV": 0.72}, {"transition": "(-2/-3)", "above_valence_band_eV": {"HSE06": 2.69, "r2SCAN": 2.34, "r2SCAN_in_the_large_cell": 2.35}, "below_conduction_band_in_HSE06_eV": 0.45}, {"transition": "(-3/-4)", "above_valence_band_eV": {"HSE06": 3.11, "r2SCAN": 2.77, "r2SCAN_in_the_large_cell": 2.73}, "below_conduction_band_in_HSE06_eV": 0.03}], "levels_at_or_just_beyond_an_edge_in_HSE06": [{"transition": "(+1/0)", "above_valence_band_eV": {"HSE06": 0.0, "r2SCAN": -0.17}, "below_conduction_band_in_HSE06_eV": 3.14}]}}, "states": [{"method": "HSE06, with r²SCAN's change to the finer mesh in its energy", "charge": 0, "stable_for_fermi_levels_eV": [0.0, 1.58], "net_spin_μB": 1, "structure": "One P lies 0.56 Å from a 4-fold site of C, with 3 Si at 2.22 to 2.23 Å and 3 C at 2.80 to 2.81 Å. A 4-fold site of Si is empty, 1.33 Å from the P. Its largest moments, in μB, are 0.65 on C, 0.65 on C and -0.62 on C. With opposed moments it may be a broken-symmetry stand-in, in which case the true spin state and the gaps to other spins may differ.", "energy_eV": {"HSE06": 138.061}, "of_which_Kumagai_Oba_correction_eV": 0, "nearest_atoms": ["P 0.00 -0.62 -0.22", "C 0.00 0.59 2.30", "C 1.71 1.58 -0.49", "C -1.71 1.59 -0.49", "Si 1.64 -2.04 0.29", "Si -1.64 -2.04 0.29", "Si 0.00 -1.09 -2.41"], "next_state_found": {"method": "HSE06, with r²SCAN's change to the finer mesh in its energy", "higher_by_eV": {"HSE06": 0.0}, "net_spin_μB": 3, "structure": "One P lies 0.50 Å from a 4-fold site of C, with 3 Si at 2.21 Å and 2 C at 2.85 to 2.86 Å. A 4-fold site of Si is empty, 1.39 Å from the P. Its largest moments, in μB, are 0.69 on C, 0.68 on C, 0.68 on C and 0.21 on P."}}, {"method": "HSE06, with r²SCAN's change to the finer mesh in its energy", "charge": -1, "stable_for_fermi_levels_eV": [1.58, 2.59], "net_spin_μB": 0, "structure": "One P lies about midway between a 4-fold site of Si and a 4-fold site of C, both empty, with 3 C at 2.26 to 2.33 Å and 3 Si at 2.36 to 2.38 Å.", "energy_eV": {"HSE06": 139.641}, "of_which_Kumagai_Oba_correction_eV": 0.218, "nearest_atoms": ["P 0.00 0.00 0.00", "C 1.53 1.62 -0.35", "C -1.59 1.65 -0.36", "C -0.02 0.75 2.20", "Si 1.58 -1.71 0.39", "Si -0.02 -0.79 -2.23", "Si -1.61 -1.70 0.39"], "next_state_found": {"method": "HSE06, with r²SCAN's change to the finer mesh in its energy", "higher_by_eV": {"HSE06": 0.03}, "net_spin_μB": 0, "structure": "One P lies about midway between a 4-fold site of Si and a 4-fold site of C, both empty, with 3 C at 2.25 to 2.38 Å and 3 Si at 2.33 to 2.41 Å."}}, {"method": "HSE06, with r²SCAN's change to the finer mesh in its energy", "charge": -2, "stable_for_fermi_levels_eV": [2.59, 2.77], "net_spin_μB": 1, "structure": "One P lies 0.64 Å from a 4-fold site of C, with 3 Si at 2.22 to 2.25 Å and 3 C at 2.69 to 2.71 Å. A 4-fold site of Si is empty, 1.25 Å from the P. Its largest moments, in μB, are 0.24 on P, 0.19 on C, 0.13 on C and 0.12 on C.", "energy_eV": {"HSE06": 142.233}, "of_which_Kumagai_Oba_correction_eV": 0.771, "nearest_atoms": ["P 0.00 -0.59 -0.20", "C 0.00 0.54 2.24", "C -1.68 1.51 -0.51", "C 1.68 1.52 -0.51", "Si -1.62 -2.05 0.26", "Si 1.62 -2.04 0.27", "Si 0.00 -1.10 -2.39"], "next_state_found": {"method": "HSE06, with r²SCAN's change to the finer mesh in its energy", "higher_by_eV": {"HSE06": 0.05}, "net_spin_μB": 1, "structure": "One P lies 0.68 Å from a 4-fold site of C, with 3 Si at 2.24 Å and 3 C at 2.64 to 2.67 Å. A 4-fold site of Si is empty, 1.21 Å from the P. Its largest moments, in μB, are 0.22 on P, 0.19 on C, 0.13 on C and 0.10 on C."}}, {"method": "HSE06, with r²SCAN's change to the finer mesh in its energy", "charge": -3, "stable_for_fermi_levels_eV": [2.77, 3.14], "net_spin_μB": 0, "structure": "One P lies 0.54 Å from a 4-fold site of C, with 3 Si at 2.18 to 2.19 Å. A 4-fold site of Si is empty, 1.35 Å from the P.", "energy_eV": {"HSE06": 145.007}, "of_which_Kumagai_Oba_correction_eV": 1.634, "nearest_atoms": ["P 0.00 0.00 0.68", "C -1.72 0.98 -1.36", "C 0.00 -1.98 -1.36", "C 1.73 1.00 -1.37", "Si 0.00 1.85 1.83", "Si 1.60 -0.92 1.83", "Si -1.61 -0.93 1.83"], "next_state_found": {"method": "HSE06, with r²SCAN's change to the finer mesh in its energy", "higher_by_eV": {"HSE06": 0.2}, "net_spin_μB": 0, "structure": "One P lies 0.54 Å from a 4-fold site of C, with 3 Si at 2.18 Å and 3 C at 2.79 to 2.82 Å. A 4-fold site of Si is empty, 1.35 Å from the P."}}], "search": {"charges_tried": [-5, -4, -3, -2, -1, 0, 1, 2, 3], "r2SCAN_relaxations_in_the_small_cell": 257, "r2SCAN_relaxations_in_the_main_cell": 64, "HSE06_relaxations": 23}, "host_crystal": {"lattice": "relaxed in r²SCAN", "primitive_cell_Å": ["3.0775 0.0000 0.0000", "-1.5388 2.6652 0.0000", "0.0000 0.0000 10.0765"], "atoms_Å": ["Si 0.0000 0.0000 10.0762", "Si 0.0000 0.0000 5.0380", "Si 0.0000 1.7768 2.5194", "Si 1.5388 0.8884 7.5577", "C 0.0000 0.0000 1.8885", "C 0.0000 0.0000 6.9268", "C 0.0000 1.7768 4.4143", "C 1.5388 0.8884 9.4526"], "static_permittivity_in_r2SCAN_xx_yy_zz": [9.7, 9.7, 10.4], "supercells": {"small": {"atoms": 96, "nearest_image_Å": 10.7}, "main": {"atoms": 160, "nearest_image_Å": 12.3, "matrix": [[0, 4, 0], [2, -1, -1], [-5, -2, 0]], "k_point": [0.188, 0.145, 0.25]}, "large": {"atoms": 320, "nearest_image_Å": 15.9}}}, "notes_on_the_results": {"notes_with_values_in_HSE06_unless_they_name_another_method": ["P_C–v_Si(0) is metastable: in r²SCAN the same atoms are 1.30 eV lower as another defect, which isn't counted and wasn't itself searched. There: One P lies on a 4-fold site of Si, with 3 C at 1.86 to 1.87 Å. A 4-fold site of C is empty, 1.89 Å from the P. Its largest moments, in μB, are 0.39 on Si and 0.11 on Si.", "P_C–v_Si(0) is metastable: in HSE06 the same atoms are 1.59 eV lower as another defect, which isn't counted and wasn't itself searched. There: One P lies on a 4-fold site of Si, with 3 C at 1.85 to 1.88 Å. A 4-fold site of C is empty, 1.92 Å from the P. Its largest moments, in μB, are 0.39 on Si.", "P_C–v_Si(0) has another spin within 0.1 eV, so its spin is undecided.", "P_C–v_Si(-1) is metastable: in r²SCAN the same atoms are 0.53 eV lower as another defect, which isn't counted and wasn't itself searched. There: One P lies on a 4-fold site of Si, with 3 C at 1.86 to 1.88 Å. A 4-fold site of C is empty, 1.89 Å from the P. Of the host's other atoms, these have drawn together: Si–Si from 3.08 to 2.51 Å and Si–Si from 3.08 to 2.53 Å.", "In HSE06, for Fermi levels from 0.00 to 2.01 eV, the atoms of P_C–v_Si are lowest at the charge +1, by up to 3.63 eV, with an atom on or near another's site. That is taken as another defect and isn't counted, so the charges that are given as stable there are only metastable. There: One P lies on a 4-fold site of Si, with 3 C at 1.85 to 1.86 Å. A 4-fold site of C is empty, 1.96 Å from the P.", "In r²SCAN, at some Fermi levels, the atoms of P_C–v_Si are lower as another defect of charge +3, which isn't counted. There: One P lies on a 4-fold site of Si, with 3 C at 1.82 Å. A 4-fold site of C is empty, 1.93 Å from the P.", "No state of P_C–v_Si(+1) was found, as each relaxation that ended had changed it into other defects or distorted the whole cell.", "v_Si(+1) is metastable: in r²SCAN the same atoms are 1.97 eV lower as another defect, which isn't counted and wasn't itself searched. There: One C lies 0.46 Å from a 4-fold site of Si, with 3 C at 1.57 to 1.58 Å. A 4-fold site of C is empty, 2.35 Å from the C. Its largest moments, in μB, are 0.59 on C.", "v_Si(0) has another spin within 0.1 eV, so its spin is undecided.", "v_Si(-4) has a charge correction of 3.2 eV, so its energy is less sure.", "In r²SCAN, at some Fermi levels, the atoms of v_Si are lower as another defect of charge +2, which isn't counted. There: One C lies 0.48 Å from a 4-fold site of Si, with 3 C at 1.53 to 1.54 Å. A 4-fold site of C is empty, 2.36 Å from the C.", "v_Si(+3) has a state in which atoms of the host have joined or left their sites to take the further holes, which isn't counted. It would lie under the less positive charges for a Fermi level below 0.23 eV."]}, "run_times": ["search of many r²SCAN relaxations, four at a time, in the small cell, 14 runs (95 to 96 atoms): 342 to 1,639 s each on 16 vCPUs (AMD EPYC).", "r²SCAN relaxation, in the main cell, 65 runs: 27 to 242 s each on 8 vCPUs (AMD EPYC, Intel Xeon).", "HSE06 band edges, in the primitive cell (8 atoms): 8 s on 32 vCPUs (AMD EPYC).", "r²SCAN band edges, in the primitive cell, 2 runs (8 atoms): 6 to 10 s each on 32 vCPUs (AMD EPYC).", "HSE06 relaxation, in the main cell, 24 runs: 5 to 20 s each on one H100.", "r²SCAN single point, in the main cell on 2×2×2 k-points, 21 runs: 30 to 178 s each on 16 vCPUs (AMD EPYC, Intel Xeon).", "r²SCAN single point, in the main cell, 10 runs: 21 to 45 s each on 8 vCPUs (AMD EPYC).", "r²SCAN relaxation, in the large cell: 31 s on 32 vCPUs (AMD EPYC).", "r²SCAN relaxation, in the large cell, 4 runs: 5 to 6 s each on one H100."]}